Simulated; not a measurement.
{"formula": "BeCdSn2As4", "space_group": "I-42m", "property": "lattice thermal conductivity", "of": {"temperature_K": 300}, "method": {"name": "the phonons' Boltzmann equation with three-phonon, four-phonon and isotope scattering, and wave-like tunnelling between branches, on forces from r²SCAN+rVV10", "program": "The DFT code, phono3py 4.13 and FourPhonon 1.3, with our own scripts for the force constants", "known_error": "In our test of r²SCAN near 300 K on 44 crystals that are bonded in three dimensions, it lay typically 13% above single crystals' measured values and 50% above polycrystals', and one in ten was off by a factor of 2."}, "notes": ["Be and Cd are ordered here on sites with like surroundings, over which a real sample may mix them at random. The conductivity is the ordered model's. Scattering by disorder is left out, so the disordered alloy's may be several times lower, above all where it mixes unlike masses.", "The conductivity is a mean over directions, for the perfect lattice as it is at 0 K, whether or not that survives to this temperature.", "The force constants were fitted to the forces in 140 randomly displaced supercells, with Born charges found by perturbation theory with r²SCAN.", "The strongest bonds set the cubic forces' share, which says little of a loosely held atom.", "The carriers' medians are weighted by the heat that each mode carries, and that of the free path needn't be the product of the other two. These medians follow whichever modes still carry the heat, so more scattering can raise them.", "Branches are counted from the lowest at each wavevector.", "The phonons' mesh has 1,210 wavevectors, and a listed mode's share of the heat is that of all its equivalent wavevectors together. The modes nearest Γ also stand for the longer waves that the mesh misses, so their shares, and those of the lowest frequencies, depend on the mesh.", "Tunnelling between branches is in the conductivity, and is left out of the shares of the heat and of the medians.", "The grains' walls are taken to scatter every phonon. The values by axis within one grain have the bulk crystal's tunnelling.", "Wavevectors q are in the reciprocal axes of the conventional cell.", "The values leave out spin–orbit coupling.", "The remaining notes are on the crystal's structure and ground state.", "With spin–orbit coupling a gap in r²SCAN+rVV10 is usually too narrow, so it needn't be nearer the real one than the gap without."], "caution": "The crystal's structure or ground state is in some doubt; see the notes after the results.", "structure": {"cell": {"a": 5.879, "c": 11.437}, "sites": [["Be", "2a", 0, 0, 0], ["Cd", "2b", 0, 0, 0.5], ["Sn", "4d", 0, 0.5, 0.25], ["As", "8i", 0.2242, 0.2242, 0.1113]], "relaxed_in": "r²SCAN+rVV10", "starting_structure": "a calculated one from the Alexandria database"}, "values": {"conductivity_W_per_m_K": 14, "conductivity_by_axis_W_per_m_K": {"a": 15, "b": 15, "c": 12}, "isotopically_pure_conductivity_W_per_m_K": 14, "conductivity_in_100_nm_grains_W_per_m_K": 5.4, "conductivity_by_axis_within_one_100_nm_grain_W_per_m_K": {"a": 6.3, "b": 6.3, "c": 3.8}, "frequency_below_which_heat_is_carried_in_100_nm_grains_cm-1": {"50%": 62, "90%": 161}, "percent_of_heat_by_the_lowest_three_branches_in_100_nm_grains": 47, "lattice_thermal_diffusivity_mm2_per_s": 9.1, "isochoric_heat_capacity_MJ_per_m3_K": 1.53, "heat_carriers": {"median_free_path_nm": 210, "median_speed_km_per_s": 2.1, "median_lifetime_ps": 75, "percent_of_heat_capacity_that_carries_half_the_heat": 0.75}, "frequency_below_which_heat_is_carried_cm-1": {"50%": 38, "90%": 88}, "percent_of_heat_by_frequency_cm-1": {"0 to 20": 14, "20 to 40": 38, "40 to 60": 21, "60 to 80": 13, "80 to 100": 7, "100 to 120": 2, "over 120": 5}, "percent_of_heat_by_branch": {"1": 27, "2": 22, "3": 24, "4": 3, "5": 6, "6": 6, "7 to 24": 12}, "modes_that_carry_the_most_heat": [{"branch": 3, "at": "q = (1/11, 0, 0)", "equivalent_wavevectors": 4, "frequency_cm-1": 22, "speed_km_per_s": 4.2, "lifetime_ps": 390, "percent_of_heat": 6.0}, {"branch": 1, "at": "q = (1/11, 0, 1/5)", "equivalent_wavevectors": 8, "frequency_cm-1": 16, "speed_km_per_s": 2.0, "lifetime_ps": 600, "percent_of_heat": 3.7}, {"branch": 3, "at": "q = (0, 0, 1/5)", "equivalent_wavevectors": 2, "frequency_cm-1": 23, "speed_km_per_s": 3.9, "lifetime_ps": 410, "percent_of_heat": 3.3}, {"branch": 3, "at": "q = (1/11, 0, 1/5)", "equivalent_wavevectors": 8, "frequency_cm-1": 35, "speed_km_per_s": 4.2, "lifetime_ps": 100, "percent_of_heat": 2.9}, {"branch": 1, "at": "q = (1/11, 0, 0)", "equivalent_wavevectors": 4, "frequency_cm-1": 14, "speed_km_per_s": 2.7, "lifetime_ps": 460, "percent_of_heat": 2.8}, {"branch": 2, "at": "q = (1/11, 0, 0)", "equivalent_wavevectors": 4, "frequency_cm-1": 15, "speed_km_per_s": 2.7, "lifetime_ps": 390, "percent_of_heat": 2.5}, {"branch": 2, "at": "q = (1/11, 0, 1/5)", "equivalent_wavevectors": 8, "frequency_cm-1": 22, "speed_km_per_s": 2.7, "lifetime_ps": 190, "percent_of_heat": 2.3}, {"branch": 3, "at": "q = (1/11, 1/11, 0)", "equivalent_wavevectors": 4, "frequency_cm-1": 33, "speed_km_per_s": 4.4, "lifetime_ps": 150, "percent_of_heat": 2.2}], "heat_capacity_weighted_anharmonic_linewidth_percent_of_frequency": 0.54, "cubic_forces_at_classical_thermal_displacements_percent_of_harmonic": 18, "four_phonon_percent_of_heat_carrying_phonons_scattering": 13, "tunnelling_percent_of_conductivity": 1}, "ground_state": {"method": "r²SCAN+rVV10", "program": "dft", "energy_above_hull_meV_per_atom": 10, "magnetic_order": "none"}, "notes_on_the_results": {"notes": ["The conductivity would be 16% higher without four-phonon scattering, and 1% lower in the relaxation-time approximation.", "Our own correction for the longest sound waves, which phono3py's mesh samples poorly, gives 14% of the conductivity.", "By the fitted force constants, the lowest optical mode at Γ is 58 cm⁻¹, moving the atoms mostly perpendicular to c, with 39% of its kinetic energy on Cd, 35% on As and 26% on Sn; and the lowest mode of the waves that double the cell, at q = (1/2, 1/2, 0), is 43 cm⁻¹, with 39% of its kinetic energy on As, 32% on Sn and 29% on Cd.", "A separate calculation of its harmonic spectrum, by frozen waves, found no imaginary mode at its own wavevectors.", "The remaining notes are on the crystal's structure and ground state.", "In r²SCAN+rVV10, a gap as narrow as this crystal's is often half the real one, or less."]}, "run_times": {"this_property": ["Drawing of randomly displaced supercells: 1 s on 4 vCPUs (AMD EPYC).", "r²SCAN+rVV10 single point, 144 runs: from 15 s (24 atoms, 32 k-points) to 83 s (32 atoms, 36 k-points) on 16 vCPUs, summing to 65 min.", "r²SCAN DFPT permittivity and Born charges with their ground state (8 atoms, 200 k-points, further k-points of its own for the field's response): 82 s on 16 vCPUs (AMD EPYC).", "phono3py and FourPhonon, phonon Boltzmann transport with three-phonon scattering and randomly sampled four-phonon processes, after a fit of force constants to given forces (8 atoms, 1,210 three-phonon q-points): 3.0 min on 16 vCPUs (AMD EPYC).", "Together these used 19 vCPU-hours."]}}